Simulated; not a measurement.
{"compound": "Al2(C12H26N2O2)2(Me)2", "formula": "C26H58Al2N4O4", "g_per_mol": 544.7, "ligands_with_charges_guessed_from_their_bond_lengths": {"C12H26N2O2": "CN(C)CCN(CC(C)(C)[O-])CC(C)(C)[O-], bound by 1 N and 2 O to 2 metal atoms", "Me": "[CH3-], bound by 1 C"}, "crystal": "The start is a measured structure (at 296 K, Kim et al., 2014, doi:10.1021/om500257j; COD 4083484). As it's used here, it's in P2_1/c and is made of molecules, with 2 C26H58Al2N4O4 in a primitive cell.", "method": "Plane-wave PAW DFT in VASP 6.6.1, at 520 eV, without spin–orbit coupling. rev-vdW-DF2 relaxed the crystal, with its cell and in its starting symmetry unless a mode at Γ proved clearly unstable, and the free molecule. r²SCAN-D4, r²SCAN+rVV10 and, in all but the dearest crystals, PBE0-D4 are single points on those structures. The compound is taken to stay this crystal and to evaporate whole: melting, other crystal forms, the loss of a ligand and decomposition weren't calculated, so a value doesn't show that it can be sublimed. Each molecule is in a cube that keeps it over 9 Å from its images, with a dipole correction. The crystal's k-mesh is 2×2×1 for its energies, in a primitive cell of 8.3×12.9×14.9 Å, and repeats over at least 10.5 Å for its relaxation. PBE0's exact exchange is cut off at 7 Å in both phases. No other size of molecule was tried in the vapour. Its vibrations weren't calculated, so it has no vapour pressure, and the crystal's stability is untested.", "known_errors": ["In a check against measurements, rev-vdW-DF2 met our marks for enthalpies and temperatures, but missed our mark for changes between like compounds. They're mostly halides, carbonyls, cyclopentadienyls and β-diketonates, with no amide or alkoxide. Some vibrations, single points and gases' shapes were redone after its first scores.", "On 69 measured crystals the enthalpy's mean error was 13% in rev-vdW-DF2, 13% in r²SCAN-D4, 19% in r²SCAN+rVV10 and 11% in PBE0-D4, with biases of +8%, +3%, +17% and +3%. Part of that is the measurements', as two of one compound differ by 13% on average, in the 39 that have several. In rev-vdW-DF2 the change between 92 like pairs was off by 14 kJ/mol (81% of its mean size), with the right sign in 40 of the 53 changes of 10 kJ/mol or more.", "On 29, the kelvins at which a measured pressure is reached were off by 8%, 12%, 8% and 12%, in that order of methods, and the pressures by a mean 1.0, 1.6, 1.0 and 1.7 powers of ten. For the 16 metal-organics, hypothetical packings included, log10 of the calculated pressure over the measured one averaged +1.2, +1.9, +0.1 and +2.4, and 9 M(acac)3's entropies of sublimation were 12 to 20% too high, which r²SCAN+rVV10's high enthalpies offset.", "Hypothetical packings were off by 24% in 25 enthalpies and 15% in 6 temperatures, in rev-vdW-DF2. The worst temperature, ZrBr4's, was off by -44%.", "A second DFT program, our DFT code, repeated 44 early crystals' static energies on the same structures. It differed by a mean 1.5% in r²SCAN+rVV10, but was always lower in rev-vdW-DF2: by 4 to 7% for compounds with carbon, and by up to 18% for halides.", "In small crystals, 680 eV (six tested) or finer grids (five) moved the static energies by 0.6% at most. Another 3 Å on the least vacuum and the mesh's least repeat (eleven) moved them by up to 0.3%, or 2% in SbI3. A larger cell for the vibrations moved six crystals' entropies by up to 1.6%, and their lowest optical modes by up to 7%, but in 39 whose first cell had forces of over 0.04 eV/Å it moved the entropy by up to 6%, and in 17 of those a low mode by 10 to 58%. ", "For a random 30 early molecules of over 35 atoms, a longer search of the gas's shapes, from another seed, gained at most 0.6 kJ/mol (0.3% of the static energy). "], "spin": {"net_unpaired_electrons": "0", "about": "No other spin of the crystal's own molecule was calculated. The monomer's spin was chosen separately."}, "sublimation": [{"change": "Al2(C12H26N2O2)2(Me)2, crystal → Al2(C12H26N2O2)2(Me)2, gas", "static_energy_kJ_per_mol": {"rev-vdW-DF2": 177.6, "r²SCAN-D4": 159.7, "r²SCAN+rVV10": 189.1, "PBE0-D4": 143.8, "range": "45.3 kJ/mol, 27% of their mean size"}, "enthalpy_at_298_K_kJ_per_mol_guessed_as_2RT_less": {"rev-vdW-DF2": 172.6, "r²SCAN-D4": 154.7, "r²SCAN+rVV10": 184.1, "PBE0-D4": 138.8, "range": "45.3 kJ/mol, 28% of their mean size"}}, {"change": "1/2 Al2(C12H26N2O2)2(Me)2, crystal → AlC13H29N2O2 (the monomer), gas", "static_energy_kJ_per_mol": {"rev-vdW-DF2": 156.5, "r²SCAN-D4": 151.3, "r²SCAN+rVV10": 166.8, "PBE0-D4": 142.8, "range": "24.0 kJ/mol, 16% of their mean size"}, "enthalpy_at_298_K_kJ_per_mol_guessed_as_2RT_less": {"rev-vdW-DF2": 151.6, "r²SCAN-D4": 146.3, "r²SCAN+rVV10": 161.8, "PBE0-D4": 137.8, "range": "24.0 kJ/mol, 16% of their mean size"}}], "parts_of_the_first_static_energy_kJ_per_mol": {"parting_the_rigid_molecules_in_rev-vdW-DF2": 190.9, "their_relaxing_in_the_gas_in_rev-vdW-DF2": -13.3, "the_D4_term_of_r²SCAN-D4": 107.1, "the_D4_term_of_PBE0-D4": 162.7}, "in_rev-vdW-DF2": {"mean_bonds_Å": {"measured": {"Al–O": 1.832, "Al–C": 1.965, "Al–N": 2.275}, "relaxed_crystal": {"Al–O": 1.85, "Al–C": 1.983, "Al–N": 2.275}, "gas": {"Al–O": 1.848, "Al–C": 1.986, "Al–N": 2.293}}, "crystal": {"density_g_per_cm3": 1.164, "short_contacts_between_molecules_Å": {"H···H": 2.15, "N···H": 2.7, "C···H": 2.88}, "space_group": "P2_1/c", "hall_symbol": "-P 2ybc", "cell_Å_and_degrees": [8.323, 14.899, 12.89, 90.0, 103.513, 90.0], "fractional_sites": "Al 0.5012 0.5855 0.9424; O 0.3019 0.6320 0.8918; O 0.5532 0.5394 0.0797; N 0.8398 0.9135 0.0553; N 0.5464 0.7150 0.0384; C 0.9751 0.8829 0.1421; C 0.8221 0.0106 0.0627; C 0.0986 0.7480 0.8889; C 0.1796 0.6434 0.0442; C 0.6243 0.5525 0.2733; C 0.8327 0.5817 0.1658; C 0.6842 0.8684 0.0576; C 0.2417 0.6940 0.9571; C 0.6500 0.5896 0.1677; C 0.6797 0.7723 0.0143; C 0.3835 0.7605 0.0026; C 0.5844 0.6870 0.1525; C 0.6760 0.6012 0.8625; H 0.9544 0.9005 0.2218; H 0.9903 0.8096 0.1393; H 0.0917 0.9142 0.1349; H 0.7252 0.0349 0.9950; H 0.9395 0.0438 0.0603; H 0.7883 0.0312 0.1382; H 0.1393 0.7810 0.8228; H 0.0531 0.7997 0.9363; H 0.9952 0.7028 0.8548; H 0.0773 0.5989 0.0056; H 0.1346 0.6898 0.0979; H 0.2765 0.6006 0.0923; H 0.4949 0.5602 0.2791; H 0.7058 0.5875 0.3410; H 0.6561 0.4806 0.2797; H 0.8695 0.5106 0.1745; H 0.9107 0.6210 0.2311; H 0.8544 0.6054 0.0895; H 0.5833 0.9077 0.0070; H 0.6621 0.8691 0.1395; H 0.7982 0.7384 0.0466; H 0.6634 0.7744 0.9270; H 0.3555 0.8031 0.0667; H 0.3935 0.8047 0.9357; H 0.4698 0.6913 0.1810; H 0.6748 0.7329 0.2022; H 0.6475 0.6579 0.8060; H 0.6904 0.5412 0.8153; H 0.7991 0.6151 0.9141"}, "gas": {"Al2(C12H26N2O2)2(Me)2": {"search": "The learned potential OrbMol-v2 relaxed 80 shaken starts, with any groups turned, and no other isomer tried. DFT relaxed the shape that it has in the crystal's start, and the potential's lowest. The second ended lower, by 7.4 kJ/mol.", "ligand_atoms_at_bonding_distance": "Al has 1 C and 1 N and 3 O (×2)", "dipole_D": 0.0, "structure_Å": "Al 1.464 0.186 -0.073; Al -1.464 -0.186 0.073; O 1.975 1.043 -1.535; O -1.975 -1.043 1.535; O -0.020 0.818 0.842; O 0.020 -0.818 -0.842; N 3.703 3.627 3.469; N -3.703 -3.627 -3.469; N 2.382 1.996 0.992; N -2.382 -1.996 -0.992; C 4.429 4.876 3.653; C 3.547 2.932 4.740; C -4.429 -4.876 -3.653; C -3.547 -2.932 -4.740; C 3.100 2.850 -2.643; C 0.821 3.164 -1.658; C -3.100 -2.850 2.643; C -0.821 -3.164 1.658; C -1.181 2.392 2.289; C 0.418 0.714 3.215; C 1.181 -2.392 -2.289; C -0.418 -0.714 -3.215; C 4.352 2.788 2.461; C -4.352 -2.788 -2.461; C 2.170 2.441 -1.494; C -2.170 -2.441 1.494; C 0.116 1.629 2.022; C -0.116 -1.629 -2.022; C 3.500 1.639 1.909; C -3.500 -1.639 -1.909; C 2.889 2.785 -0.161; C -2.889 -2.785 0.161; C 1.236 2.640 1.698; C -1.236 -2.640 -1.698; C 2.633 -1.220 0.704; C -2.633 1.220 -0.704; H 5.469 4.716 4.023; H 4.484 5.421 2.699; H 3.902 5.508 4.384; H 4.528 2.640 5.183; H 2.945 2.021 4.616; H 3.027 3.585 5.456; H -4.484 -5.421 -2.699; H -3.902 -5.508 -4.384; H -5.469 -4.716 -4.023; H -2.945 -2.021 -4.616; H -3.027 -3.585 -5.456; H -4.528 -2.640 -5.183; H 4.040 2.279 -2.587; H 3.333 3.928 -2.614; H 2.617 2.625 -3.605; H 0.404 2.920 -2.648; H 0.930 4.259 -1.587; H 0.092 2.827 -0.907; H -4.040 -2.279 2.587; H -3.333 -3.928 2.614; H -2.617 -2.625 3.605; H -0.404 -2.920 2.648; H -0.930 -4.259 1.587; H -0.092 -2.827 0.907; H -1.450 3.030 1.435; H -1.065 3.032 3.179; H -2.004 1.686 2.477; H 0.577 1.304 4.133; H 1.303 0.089 3.031; H -0.437 0.038 3.363; H 1.450 -3.030 -1.435; H 1.065 -3.032 -3.179; H 2.004 -1.686 -2.477; H 0.437 -0.038 -3.363; H -0.577 -1.304 -4.133; H -1.303 -0.089 -3.031; H 5.291 2.335 2.870; H 4.666 3.443 1.632; H -5.291 -2.335 -2.870; H -4.666 -3.443 -1.632; H 3.086 1.042 2.733; H 4.169 0.967 1.350; H -3.086 -1.042 -2.733; H -4.169 -0.967 -1.350; H 2.861 3.872 0.049; H 3.944 2.497 -0.299; H -2.861 -3.872 -0.049; H -3.944 -2.497 0.299; H 0.814 3.395 1.019; H 1.585 3.167 2.600; H -0.814 -3.395 -1.019; H -1.585 -3.167 -2.600; H 3.624 -1.229 0.214; H 2.205 -2.225 0.562; H 2.821 -1.120 1.786; H -3.624 1.229 -0.214; H -2.205 2.225 -0.562; H -2.821 1.120 -1.786"}, "AlC13H29N2O2 (the monomer)": {"search": "The learned potential OrbMol-v2 relaxed 40 shaken starts, with its groups turned and its ligands swung about the metal. DFT relaxed the shape that it has in the crystal's start, and the potential's lowest. The second ended lower, by 3.7 kJ/mol. The potential then pulled loose donor atoms onto the metal, and searched again if that helped. DFT relaxed the result, which lowered it by 23.6 kJ/mol.", "net_unpaired_electrons": 0, "ligand_atoms_at_bonding_distance": "Al has 1 C and 2 N and 2 O", "dipole_D": 5.98, "structure_Å": "Al 0.948 0.234 0.598; O -0.313 -0.187 1.759; O 1.008 1.502 -0.631; N 1.424 -1.629 -0.293; N -1.029 -0.241 -0.819; C 2.136 -1.410 -1.572; C 2.299 -2.400 0.623; C -2.213 -1.628 2.125; C -2.357 0.830 2.496; C -0.822 3.063 -0.677; C 0.557 2.605 -2.709; C 0.169 -2.399 -0.483; C -1.711 -0.261 1.627; C -0.037 1.983 -1.439; C -0.881 -1.625 -1.280; C -2.127 -0.019 0.132; C -0.933 0.780 -1.873; C 2.591 0.557 1.657; H 2.387 -2.376 -2.048; H 1.519 -0.810 -2.251; H 3.058 -0.848 -1.372; H 1.801 -2.499 1.597; H 3.244 -1.864 0.764; H 2.499 -3.404 0.205; H -1.891 -2.455 1.474; H -3.314 -1.651 2.168; H -1.818 -1.812 3.135; H -2.136 0.640 3.557; H -3.452 0.859 2.364; H -1.943 1.815 2.232; H -1.192 2.683 0.286; H -1.678 3.441 -1.261; H -0.148 3.905 -0.458; H 1.179 3.472 -2.444; H -0.232 2.939 -3.405; H 1.195 1.871 -3.226; H -0.202 -2.622 0.525; H 0.389 -3.360 -0.990; H -1.840 -2.177 -1.210; H -0.603 -1.619 -2.345; H -2.442 1.027 0.023; H -3.003 -0.649 -0.130; H -1.932 1.125 -2.204; H -0.447 0.314 -2.745; H 2.526 1.578 2.073; H 3.523 0.537 1.062; H 2.727 -0.123 2.514"}}}, "run_times": ["r²SCAN single point on a molecule, to choose its spin, in VASP (94 atoms): 85 s on 32 vCPUs (AMD EPYC).", "rev-vdW-DF2 relaxation of a crystal and its cell in VASP (188 atoms): 1,380 s on 16 vCPUs (AMD EPYC).", "single points on a crystal, up to r²SCAN+rVV10, in VASP (188 atoms): 849 s on 16 vCPUs (AMD EPYC).", "single points on a crystal, up to PBE0, in VASP (188 atoms): 5,240 s on 16 vCPUs (AMD EPYC).", "rev-vdW-DF2 single point on a molecule in its crystal's shape, in VASP (94 atoms): 387 s on 32 vCPUs (Intel Xeon).", "a search of a molecule's shapes, with the learned potential OrbMol-v2, 4 runs (47 to 94 atoms): 186 to 766 s each on 8 vCPUs (AMD EPYC, Intel Xeon).", "rev-vdW-DF2 relaxation of a molecule in VASP, 2 runs (94 atoms): 718 to 1,085 s each on 32 vCPUs (AMD EPYC, Intel Xeon).", "single points on a molecule, up to r²SCAN+rVV10, in VASP (94 atoms): 475 s on 32 vCPUs (Intel Xeon).", "single points on a molecule, up to PBE0, in VASP (94 atoms): 341 s on 32 vCPUs (AMD EPYC).", "r²SCAN single point on a molecule, to choose its spin, in VASP (47 atoms): 58 s on 16 vCPUs (AMD EPYC).", "rev-vdW-DF2 relaxation of a molecule in VASP, 3 runs (47 atoms): 350 to 786 s each on 16 vCPUs (AMD EPYC, Intel Xeon).", "single points on a molecule, up to r²SCAN+rVV10, in VASP (47 atoms): 235 s on 16 vCPUs (AMD EPYC).", "single points on a molecule, up to PBE0, in VASP (47 atoms): 344 s on 16 vCPUs (AMD EPYC)."]}